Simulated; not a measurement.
{"formula": "KNaLaNbO5", "space_group": "P4/nmm", "property": "lattice thermal conductivity", "of": {"temperature_K": 600}, "method": {"name": "the phonons' Boltzmann equation with three-phonon, four-phonon and isotope scattering, and wave-like tunnelling between branches, on forces from r²SCAN", "program": "The DFT code, phono3py 4.13 and FourPhonon 1.3, with our own scripts for the force constants", "known_error": "In our tests near 300 K, some in PBEsol, crystals that were too anharmonic for this method or had imaginary modes came out at 0.3 to 4 times the measured value."}, "notes": ["An element's sites are numbered in the order in which the structure lists them.", "Wavevectors q are in the reciprocal axes of the conventional cell.", "The remaining notes are on the crystal's structure and ground state.", "In a wide-gap oxide of Ti, V, Nb, Ta, Mo or W, the gap in r²SCAN is typically 0 to 15% below the measured edge of absorption, by our tests."], "caution": "Some of these results are doubtful; see the notes after them.", "values": {"conductivity_W_per_m_K": null}, "structure": {"origin_choice": 2, "cell": {"a": 5.796, "c": 8.271}, "sites": [["K", "2a", 0.75, 0.25, 0], ["Na", "2c", 0.25, 0.25, 0.2413], ["La", "2b", 0.75, 0.25, 0.5], ["Nb", "2c", 0.25, 0.25, 0.747], ["O", "2c", 0.25, 0.25, 0.9686], ["O", "8j", 0.0216, 0.0216, 0.6762]], "relaxed_in": "r²SCAN", "starting_structure": "a measured one from the Crystallography Open Database"}, "ground_state": {"method": "r²SCAN", "program": "dft", "energy_above_hull_meV_per_atom": 0, "magnetic_order": "none"}, "notes_on_the_results": {"notes": ["The conductivity isn't settled, since at 600 K the calculated widths of its phonons are on average 9.6% of their frequencies, and we trust this perturbation theory only up to 8%. Without four-phonon scattering, whose calculated rates are unsure once they are so high, the mean width would be 5.9%. The fitted force constants give no imaginary phonon.", "The solution itself came to 1.63 W/(m K), as a mean over directions. That and the figures below may be far off, and count as no values. In our tests, crystals that were too anharmonic mostly came out at 0.4 to 0.9 times their measured conductivities, but CuI at 4 times. The force constants were fitted to the forces in 66 randomly displaced supercells, with Born charges found by perturbation theory with r²SCAN.", "By direction, the solution came to 1.78 W/(m K) in the plane of a and b, and 1.32 along c.", "The heat capacity is 2.53 MJ/(m³ K). In displacements as large as classical thermal motion's, the cubic forces are 22% of the harmonic ones. The strongest bonds set that figure, which says little of a loosely held atom. Over all the modes, most of which carry little heat, the phonons' widths are on average 9.6% of their frequencies, and would be 5.9% without four-phonon scattering. Four-phonon collisions make 20% of the scattering of those that carry the heat.", "Half of the heat is carried by phonons below 52 cm⁻¹, and nine tenths below 469, in a spectrum that reaches 854 and whose widest gap runs from 737 to 806. Half is carried by free paths of over 9.1 nm, in modes that hold 0.62% of the heat capacity. Half is carried by phonons that are faster than 2.5 km/s, and half by those that live longer than 3.2 ps. These medians follow whichever modes still carry the heat, so more scattering can raise them.", "By frequency, in steps of 100 cm⁻¹ from zero, the shares of the heat are 72, 7, 5, 4, 2 and 5%, with 4% above 600. By branch, counted from the lowest at each wavevector, the first 6 carry 18, 23, 20, 2, 6 and 2%, and the other 48 together 28%.", "These are the 8 modes with the largest shares of the heat on this mesh of 405 wavevectors, each with its number of equivalent wavevectors, its frequency, speed and lifetime, and their joint share: branch 3 at q = (1/9, 0, 0), ×4, 39 cm⁻¹, 6.0 km/s, 7.4 ps, 5.6%; branch 2 at q = (1/9, 0, 0), ×4, 17 cm⁻¹, 2.7 km/s, 27 ps, 4.2%; branch 2 at q = (1/9, 0, 1/5), ×8, 32 cm⁻¹, 2.9 km/s, 11 ps, 4.1%; branch 3 at q = (1/9, 0, 1/5), ×8, 52 cm⁻¹, 4.7 km/s, 3.8 ps, 3.6%; branch 1 at q = (1/9, 0, 1/5), ×8, 26 cm⁻¹, 2.5 km/s, 11 ps, 3.1%; branch 3 at q = (0, 0, 1/5), ×2, 40 cm⁻¹, 4.7 km/s, 9.3 ps, 3.0%; branch 1 at q = (1/9, 0, 0), ×4, 16 cm⁻¹, 2.5 km/s, 23 ps, 3.0%; branch 3 at q = (1/9, 1/9, 0), ×4, 49 cm⁻¹, 5.2 km/s, 5.3 ps, 2.7%. The modes nearest Γ also stand for the longer waves that the mesh misses, so their shares, and those of the lowest frequencies, depend on the mesh. The four-phonon rates are sampled at random, so the lifetime and share of a mode that is scattered mostly that way can be far off.", "It would be 22% higher without four-phonon scattering, the same with one isotope of each element, and the same by relaxation times. Tunnelling between modes gives 31% of it, or 0.51 W/(m K), which is left out of the shares of the heat above. Our own correction for the longest sound waves, which phono3py's mesh samples poorly, gives 11% of the conductivity. In grains of 100 nm, whose walls scatter every phonon, it is 1.45 W/(m K), or 89% as much. That includes 0.51 W/(m K) of tunnelling, which was calculated again with the walls' scattering added to the modes' widths. Of the heat in those grains, tunnelling aside, half is carried below 59 cm⁻¹ and nine tenths below 514, and the lowest three branches carry 55%. With tunnelling, the conductivity within such a grain is 1.60 W/(m K) along a, 1.60 along b and 1.15 along c. Tunnelling isn't calculated again for the mean values without four-phonon scattering and with one isotope of each element, but is held at 0.51 W/(m K).", "By the fitted force constants, the lowest optical mode at Γ is 65 cm⁻¹, moving the atoms mostly along c, with 90% of its kinetic energy on K; and the lowest mode of the waves that double the cell, at M, is 37 cm⁻¹, moving the atoms mostly along c, with 69% of its kinetic energy on K and 17% on O (11% on O2). Under 40 cm⁻¹ the fit can be off by tens of cm⁻¹, and can hide a weak instability. A mode can be low because its atoms are heavy, so these shares needn't show which atom is held most loosely.", "At 600 K its phonons are strongly damped. Heat then also shifts their frequencies, which is left out, and can change the value by a third or more.", "A separate calculation of its harmonic spectrum, by frozen waves, found no imaginary mode at its own wavevectors."]}, "run_times": {"this_property": ["Drawing of randomly displaced supercells: 2 s on 4 vCPUs (AMD EPYC).", "r²SCAN single point, 70 runs: from 10 s (54 atoms, 6 k-points) to 35 s (90 atoms, 9 k-points) on 16 vCPUs, summing to 21 min.", "r²SCAN DFPT permittivity and Born charges with their ground state (18 atoms, 36 k-points, further k-points of its own for the field's response): 12 s on 16 vCPUs (AMD EPYC).", "phono3py and FourPhonon, phonon Boltzmann transport with three-phonon scattering and randomly sampled four-phonon processes, after a fit of force constants to given forces (18 atoms, 405 three-phonon q-points): 2.4 min on 16 vCPUs (AMD EPYC).", "Together these used 6.2 vCPU-hours."]}}